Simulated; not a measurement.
{"formula": "Co2FeGe", "space_group": "P4/mmm", "property": "band gap", "method": {"name": "HSE06, without phonons or spin–orbit coupling", "program": "dft", "known_error": "In our tests HSE06 closed several narrow gaps, of up to 0.3 eV, and an optical one of 0.75 eV. A zero can also be false where the real crystal has a lower symmetry."}, "notes": ["The remaining notes are on the crystal's structure and ground state.", "r²SCAN puts the magnetic metals Cr, Fe and Co too low in energy beside many of their compounds, so one that has been made can seem unstable, most of all where that element is among its competing phases.", "r²SCAN can give a metal moments that are too large, or that the real one lacks, and can choose the wrong order."], "structure": {"cell": {"a": 4.003, "c": 2.91}, "sites": [["Co", "2e", 0, 0.5, 0.5], ["Fe", "1a", 0, 0, 0], ["Ge", "1c", 0.5, 0.5, 0]], "relaxed_in": "r²SCAN", "starting_structure": "a calculated one from the Open Quantum Materials Database"}, "values": {"band_gap_eV": 0.0}, "ground_state": {"method": "r²SCAN", "program": "dft", "energy_above_hull_meV_per_atom": 50, "band_gap_eV": 0.0, "magnetic_order": "ferromagnetic"}, "notes_on_the_results": {"notes": ["It isn't counted as a half-metal in HSE06: the minority spin has a gap of 0.23 eV, but the Fermi level lies at or beyond its lower edge.", "The remaining notes are on the crystal's structure and ground state.", "The crystal lies 50 meV per atom above another structure of this formula, one from the Materials Project in space group Fm-3m."]}, "run_times": {"this_property": ["HSE06 single point with band energies (4 atoms, 441 k-points, bands at 12 k-points, spin-polarised): 5.5 min on 16 vCPUs (Intel Xeon).", "HSE06 single point (4 atoms, 441 k-points, spin-polarised): 60 s on 16 vCPUs (AMD EPYC).", "Together these used 1.7 vCPU-hours."]}}